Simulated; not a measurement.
{"material": "amorphous Ta₀.₈La₀.₂O₁.₉₇N₀.₂₂ on monolayer WSe₂", "family": "amorphous insulators on monolayer channels", "design": {"channel": "WSe2", "host": "Ta", "guest": "La", "share": 0.2, "nitrogen": 0.1}, "what": "one cell of amorphous Ta₀.₈La₀.₂O₁.₉₇N₀.₂₂", "formula": "La6Ta24N6O60", "method": "Quenched from the melt with the learned potential PET-MAD, which also gave the vibrations, and relaxed with its cell in r²SCAN (our DFT code). The gap with vibrations is from one snapshot, so its difference from the gap at rest is noisy. A gap is at Γ. It passes over one filled level for every 20 anions, and up to as many empty ones that are spread over fewer than ten atoms. The optical permittivity is from r²SCAN in VASP.", "check_against_measurements": {"summary": "This method failed its check, against 20 barriers for holes by photoemission on MoS₂ and WS₂ of one or more layers. A change of insulator was 1.31 eV off (root mean square), where 0.5 was allowed and predicting no change gives 1.28. The values were 1.0 eV off, and the worst, one each of TiO₂ and ZnO, 2.5 eV. Three changes of channel on silica were 0.95 eV off, against 0.57. Six conduction edges by internal photoemission were from 0.4 eV too low to 1.4 eV too high. These figures are from before hydrogen was tethered to the anions in the melt. The channel's gap, which the barrier for electrons subtracts, is unchecked, as are the density, the permittivity and the bonds.", "properties": {}}, "caveats": ["By our own rule, a cell is partly crystallised if its cations' strongest Bragg peak is over half a perfect crystal's. Glassy ones have 0.15 to 0.4 of it, and some lie between.", "The hybrid's gaps of these glasses can miss those of real films by about 2 eV either way. Silica's is 9.9 eV against a measured 8.9 (Afanas'ev and Stesmans, 2000)."], "quench_ps": 14.1, "partly_crystallised": false, "density_g_cm3": 6.966, "optical_permittivity_zz": 4.15, "gap_ev": {"r2scan": 3.678, "hse06": 4.6, "dielectric_dependent_pbe0": 5.279, "dielectric_dependent_pbe0_with_vibrations": 5.001}, "cations": {"La": {"anions_around": 7.667, "median_bond_angstrom": 2.516}, "Ta": {"anions_around": 5.417, "median_bond_angstrom": 1.962}}, "largest_force_left_ev_angstrom": 0.035, "structure_from_learned_potential": {"lattice_angstrom": [[11.409, 0.0, 0.0], [0.0, 11.409, 0.0], [0.0, 0.0, 11.409]], "sites_fractional": [["O", 0.8312, 0.7257, 0.5808], ["Ta", 0.5258, 0.9121, 0.1862], ["O", 0.8402, 0.2318, 0.6847], ["O", 0.4878, 0.0102, 0.3091], ["Ta", 0.9636, 0.2754, 0.2878], ["Ta", 0.3836, 0.6096, 0.1108], ["N", 0.8157, 0.1577, 0.313], ["N", 0.2637, 0.6062, 0.2144], ["O", 0.2277, 0.3887, 0.5744], ["O", 0.4128, 0.0382, 0.0813], ["Ta", 0.0046, 0.8854, 0.0986], ["O", 0.6325, 0.9864, 0.0822], ["Ta", 0.3547, 0.6471, 0.8028], ["O", 0.2649, 0.9313, 0.3082], ["O", 0.5083, 0.0232, 0.8675], ["Ta", 0.2387, 0.7667, 0.2799], ["Ta", 0.5559, 0.6672, 0.3557], ["O", 0.5045, 0.5869, 0.8112], ["Ta", 0.7063, 0.8367, 0.5991], ["N", 0.5266, 0.5269, 0.4453], ["O", 0.3868, 0.4545, 0.0501], ["La", 0.9781, 0.6278, 0.2609], ["O", 0.1047, 0.3951, 0.9755], ["O", 0.1231, 0.7289, 0.3881], ["O", 0.9709, 0.2981, 0.4592], ["O", 0.5925, 0.2877, 0.4056], ["O", 0.8401, 0.6167, 0.8296], ["N", 0.3691, 0.0948, 0.6384], ["O", 0.0261, 0.0827, 0.7236], ["O", 0.9632, 0.0621, 0.5034], ["La", 0.2765, 0.1202, 0.2322], ["O", 0.8706, 0.7614, 0.1402], ["N", 0.1201, 0.7846, 0.1471], ["O", 0.248, 0.2339, 0.0516], ["O", 0.9554, 0.242, 0.1119], ["O", 0.2293, 0.0317, 0.8288], ["O", 0.2431, 0.2855, 0.807], ["O", 0.7425, 0.6295, 0.3643], ["O", 0.1616, 0.1588, 0.5767], ["Ta", 0.1749, 0.4422, 0.723], ["Ta", 0.3219, 0.3362, 0.9493], ["La", 0.4158, 0.9184, 0.4815], ["O", 0.6774, 0.6796, 0.9634], ["O", 0.0862, 0.1772, 0.2926], ["O", 0.2315, 0.8948, 0.5693], ["Ta", 0.6759, 0.6004, 0.7993], ["O", 0.0485, 0.3222, 0.7092], ["Ta", 0.8745, 0.0142, 0.3792], ["Ta", 0.5179, 0.0848, 0.7172], ["O", 0.5863, 0.7733, 0.4998], ["O", 0.9103, 0.0619, 0.9113], ["O", 0.3144, 0.6797, 0.9653], ["O", 0.6789, 0.5392, 0.6347], ["O", 0.7625, 0.9246, 0.4519], ["O", 0.4592, 0.2472, 0.9345], ["Ta", 0.8397, 0.6938, 0.9849], ["La", 0.092, 0.7083, 0.5957], ["O", 0.9612, 0.5677, 0.4643], ["O", 0.3381, 0.2167, 0.4038], ["O", 0.5222, 0.5999, 0.2069], ["La", 0.2962, 0.8945, 0.965], ["O", 0.5838, 0.9721, 0.62], ["O", 0.6915, 0.1777, 0.9359], ["O", 0.954, 0.9457, 0.253], ["O", 0.2655, 0.6058, 0.6667], ["O", 0.8033, 0.9366, 0.7077], ["Ta", 0.9858, 0.216, 0.6033], ["O", 0.0135, 0.4251, 0.222], ["O", 0.7827, 0.3758, 0.2297], ["O", 0.6531, 0.7533, 0.7321], ["O", 0.6171, 0.2133, 0.7176], ["O", 0.8828, 0.3323, 0.9121], ["O", 0.7602, 0.4103, 0.4876], ["Ta", 0.8046, 0.5704, 0.5014], ["O", 0.3551, 0.8075, 0.782], ["Ta", 0.5508, 0.121, 0.0122], ["O", 0.5826, 0.215, 0.1525], ["Ta", 0.965, 0.3956, 0.0467], ["O", 0.3997, 0.7432, 0.3669], ["O", 0.2824, 0.4874, 0.8501], ["O", 0.4568, 0.3339, 0.6015], ["O", 0.6811, 0.4246, 0.8322], ["Ta", 0.9323, 0.9439, 0.8052], ["Ta", 0.59, 0.4096, 0.5298], ["Ta", 0.3188, 0.2468, 0.5569], ["Ta", 0.7499, 0.2791, 0.8208], ["O", 0.62, 0.8067, 0.2613], ["La", 0.0826, 0.1727, 0.9201], ["O", 0.4059, 0.802, 0.1318], ["O", 0.1144, 0.0016, 0.0474], ["O", 0.9096, 0.5564, 0.056], ["O", 0.056, 0.5497, 0.7157], ["Ta", 0.1848, 0.0136, 0.6729], ["O", 0.0719, 0.877, 0.7244], ["Ta", 0.6851, 0.2598, 0.2746], ["N", 0.9378, 0.8269, 0.9346]]}, "structure_after_r2scan": {"lattice_angstrom": [[11.147, -0.008, -0.088], [-0.008, 11.592, 0.191], [-0.088, 0.191, 11.48]], "sites_fractional": [["O", 0.8493, 0.7234, 0.5725], ["Ta", 0.5185, 0.9184, 0.1953], ["O", 0.8376, 0.2376, 0.667], ["O", 0.4987, 0.0111, 0.322], ["Ta", 0.9679, 0.2587, 0.2821], ["Ta", 0.3698, 0.6119, 0.1204], ["N", 0.8116, 0.1552, 0.3148], ["N", 0.2402, 0.6229, 0.2152], ["O", 0.2491, 0.3971, 0.5829], ["O", 0.3984, 0.0338, 0.0928], ["Ta", 0.9828, 0.8827, 0.0958], ["O", 0.6265, 0.9954, 0.096], ["Ta", 0.3607, 0.6498, 0.8025], ["O", 0.2719, 0.947, 0.3154], ["O", 0.4964, 0.0223, 0.8867], ["Ta", 0.2438, 0.7914, 0.2758], ["Ta", 0.5572, 0.6695, 0.3627], ["O", 0.5093, 0.5792, 0.7939], ["Ta", 0.7157, 0.8248, 0.6061], ["N", 0.5257, 0.5289, 0.4529], ["O", 0.3642, 0.4567, 0.0706], ["La", 0.0201, 0.6119, 0.2515], ["O", 0.1081, 0.4005, 0.9857], ["O", 0.1248, 0.7521, 0.3822], ["O", 0.9793, 0.2956, 0.4473], ["O", 0.5991, 0.3001, 0.3991], ["O", 0.8487, 0.6003, 0.8423], ["N", 0.3766, 0.0925, 0.6387], ["O", 0.0293, 0.0906, 0.7217], ["O", 0.9687, 0.0639, 0.4992], ["La", 0.2988, 0.1376, 0.2429], ["O", 0.8877, 0.7445, 0.1399], ["N", 0.1334, 0.8241, 0.1331], ["O", 0.2342, 0.2283, 0.0558], ["O", 0.9573, 0.2324, 0.1082], ["O", 0.2387, 0.0415, 0.8295], ["O", 0.2324, 0.2989, 0.8158], ["O", 0.7395, 0.6357, 0.3656], ["O", 0.1705, 0.1688, 0.5805], ["Ta", 0.1752, 0.4512, 0.7175], ["Ta", 0.3037, 0.3457, 0.963], ["La", 0.4197, 0.9131, 0.4918], ["O", 0.6687, 0.6449, 0.9624], ["O", 0.0924, 0.1611, 0.2908], ["O", 0.2272, 0.9021, 0.5756], ["Ta", 0.6847, 0.5673, 0.7968], ["O", 0.0492, 0.3311, 0.6924], ["Ta", 0.8746, 0.0116, 0.3793], ["Ta", 0.5194, 0.0607, 0.7295], ["O", 0.5888, 0.7685, 0.5025], ["O", 0.8613, 0.0992, 0.8611], ["O", 0.3241, 0.6803, 0.9665], ["O", 0.702, 0.5309, 0.6308], ["O", 0.7634, 0.924, 0.4552], ["O", 0.4437, 0.2563, 0.9487], ["Ta", 0.8289, 0.6796, 0.9853], ["La", 0.0875, 0.7254, 0.5924], ["O", 0.9785, 0.5713, 0.4496], ["O", 0.3494, 0.2351, 0.4108], ["O", 0.5088, 0.602, 0.2181], ["La", 0.2875, 0.8934, 0.9647], ["O", 0.5833, 0.9452, 0.6401], ["O", 0.6793, 0.192, 0.959], ["O", 0.9405, 0.9506, 0.2409], ["O", 0.2666, 0.618, 0.6678], ["O", 0.8203, 0.925, 0.699], ["Ta", 0.9879, 0.2187, 0.5951], ["O", 0.0203, 0.4083, 0.2205], ["O", 0.7799, 0.3632, 0.2036], ["O", 0.6753, 0.7305, 0.7314], ["O", 0.6269, 0.1789, 0.7324], ["O", 0.8933, 0.3269, 0.9082], ["O", 0.7731, 0.4182, 0.471], ["Ta", 0.8205, 0.5728, 0.4931], ["O", 0.3635, 0.8097, 0.7852], ["Ta", 0.5381, 0.1284, 0.0188], ["O", 0.5526, 0.2105, 0.1663], ["Ta", 0.9613, 0.3904, 0.0495], ["O", 0.3962, 0.7496, 0.3713], ["O", 0.2771, 0.497, 0.852], ["O", 0.4816, 0.324, 0.6076], ["O", 0.6919, 0.4005, 0.819], ["Ta", 0.931, 0.9522, 0.8167], ["Ta", 0.6046, 0.4107, 0.5263], ["Ta", 0.3323, 0.2526, 0.5634], ["Ta", 0.7658, 0.2467, 0.8229], ["O", 0.6156, 0.8041, 0.2579], ["La", 0.0725, 0.1837, 0.9096], ["O", 0.393, 0.8055, 0.142], ["O", 0.0472, 0.9896, 0.9741], ["O", 0.9116, 0.5478, 0.0628], ["O", 0.0515, 0.5554, 0.698], ["Ta", 0.1882, 0.0214, 0.6772], ["O", 0.0727, 0.8853, 0.742], ["Ta", 0.6789, 0.2579, 0.2677], ["N", 0.8911, 0.8315, 0.9338]]}, "run_times": ["r²SCAN and HSE06 on the channel in our DFT code, 2 runs (3 to 12 atoms): 24 to 45 s each on 16 vCPUs (AMD EPYC, Intel Xeon).", "melt, quench and vibrations of the glass with PET-MAD, 6 runs (96 atoms): 2,032 to 2,554 s each on 4 vCPUs (AMD EPYC).", "r²SCAN relaxation of the glass in our DFT code, 6 runs (96 atoms): 201 to 747 s each on 16 vCPUs (AMD EPYC, Intel Xeon).", "levels of the glass in our DFT code, once with HSE06 and twice with dielectric-dependent PBE0, 6 runs (96 atoms): 239 to 379 s each on 16 vCPUs (AMD EPYC, Intel Xeon).", "melt and quench of the film with PET-MAD, 16 runs (127 atoms): 1,803 to 2,802 s each on 4 vCPUs (AMD EPYC).", "relaxation of the sheet on the film with PET-MAD and D3, 16 runs (163 atoms): 360 to 1,049 s each on 4 vCPUs (AMD EPYC).", "r²SCAN+rVV10 relaxation of the stack in our DFT code, 16 runs (163 atoms): 88 to 225 s each on 16 vCPUs (AMD EPYC, Intel Xeon)."]}